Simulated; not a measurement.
{"formula": "CaNbF7", "space_group": "P2_1/m", "property": "Seebeck coefficient against doping and temperature", "of": {"carriers": "holes"}, "method": {"name": "Boltzmann equation at a constant relaxation time, on HSE06's bands with spin–orbit coupling, as our own script fitted them to its levels and r²SCAN's", "program": "The DFT code and BoltzTraP2 26.3.1", "known_error": "In our only tests with gaps over 1 eV in r²SCAN, on three oxides and TiCoSb, whose gaps reach 2.2 eV, it fell short of all 14 measured coefficients, typically by a third."}, "notes": ["BoltzTraP2 interpolated the bands from 118 k-points that symmetry leaves distinct, and misses further points near the edges by about 1 meV.", "Each mass is that of one parabolic band with as many holes and the same conductivity or Seebeck coefficient.", "The values without an axis are for grains of all orientations side by side. In so low a symmetry the axes are the conductivity's principal ones, which are found anew at each doping and temperature.", "While one sign of carrier conducts, the coefficient depends on how the relaxation time changes with energy, and not on its length. The second set of values has scattering in proportion to the density of states, which in doped crystals missed measurements by more, nearly always falling short, and sometimes had the wrong sign.", "Doping only moves the Fermi level in the static crystal's bands, which is crude at 10²¹ per cm³. Phonon drag and polarons are left out, and whether the crystal can be so doped or so heated isn't calculated.", "The remaining notes are on the crystal's structure and ground state.", "The gap of a halide in r²SCAN is typically 25 to 35% too narrow, by our tests."], "caution": "Some of these results are doubtful; see the notes after them.", "structure": {"cell": {"a": 4.757, "b": 7.016, "c": 6.522, "beta": 94.76}, "sites": [["Ca", "2e", 0.0265, 0.25, 0.3246], ["Nb", "2e", 0.4765, 0.25, 0.7818], ["F", "2e", 0.1747, 0.25, 0.9569], ["F", "2e", 0.5998, 0.25, 0.4988], ["F", "2e", 0.6704, 0.25, 0.0606], ["F", "4f", 0.1923, 0.0744, 0.6323], ["F", "4f", 0.3131, 0.5181, 0.2162]], "relaxed_in": "r²SCAN", "starting_structure": "a guess, made by putting other elements into another crystal's structure, and relaxing or resizing it with learned potentials"}, "values": {"net_doping_per_cm3": [1e+18, 1e+19, 1e+20, 1e+21], "seebeck_coefficient_microvolt_per_K": {"300 K": [697, 498, 303, 125], "600 K": [780, 582, 384, 192], "900 K": [828, 629, 431, 236]}, "seebeck_coefficient_with_scattering_by_density_of_states_microvolt_per_K": {"300 K": [633, 436, 242, 79], "600 K": [726, 527, 330, 142], "900 K": [777, 578, 380, 186]}, "seebeck_coefficient_by_axis_microvolt_per_K": {"best conducting": {"300 K": [703, 504, 309, 132], "600 K": [778, 580, 382, 187], "900 K": [816, 617, 419, 222]}, "second": {"300 K": [693, 495, 299, 119], "600 K": [797, 599, 402, 217], "900 K": [866, 668, 470, 279]}, "third": {"300 K": [665, 467, 269, 82], "600 K": [760, 562, 365, 184], "900 K": [836, 638, 441, 253]}}, "conductivity_over_relaxation_time_1e18_per_ohm_m_s": {"300 K": [0.0061, 0.061, 0.6, 5.1], "600 K": [0.0043, 0.043, 0.43, 3.9], "900 K": [0.0032, 0.032, 0.31, 2.9]}, "conductivity_over_relaxation_time_by_axis_1e18_per_ohm_m_s": {"best conducting": {"300 K": [0.013, 0.13, 1.3, 11], "600 K": [0.0096, 0.096, 0.95, 8.7], "900 K": [0.0068, 0.068, 0.67, 6.2]}, "second": {"300 K": [0.0031, 0.031, 0.3, 2.6], "600 K": [0.0022, 0.022, 0.22, 2.0], "900 K": [0.0019, 0.019, 0.19, 1.8]}, "third": {"300 K": [0.0021, 0.021, 0.2, 1.3], "600 K": [0.0012, 0.012, 0.11, 0.93], "900 K": [0.00083, 0.0083, 0.082, 0.75]}}, "fermi_level_below_the_valence_band_top_eV": {"300 K": [-0.15, -0.09, -0.03, 0.05], "600 K": [-0.36, -0.24, -0.12, 0.01], "900 K": [-0.59, -0.42, -0.24, -0.05]}, "conductivity_mass_in_electron_masses": {"300 K": [4.6, 4.6, 4.7, 5.5], "600 K": [6.5, 6.5, 6.6, 7.3], "900 K": [8.9, 8.9, 9.0, 9.7]}, "seebeck_mass_in_electron_masses": {"300 K": [4.8, 4.8, 4.8, 4.8], "600 K": [4.6, 4.6, 4.6, 4.5], "900 K": [4.4, 4.4, 4.4, 4.3]}, "highest_power_factor_over_relaxation_time_1e10_W_per_m_K2_s": {"300 K": 8.5, "600 K": 14, "900 K": 16}, "doping_at_that_power_factor_per_cm3": {"300 K": 6e+20, "600 K": 1e+21, "900 K": 1e+21}, "seebeck_coefficient_at_that_power_factor_microvolt_per_K": {"300 K": 160, "600 K": 192, "900 K": 236}, "gap_of_these_bands_eV": 6.76}, "ground_state": {"method": "r²SCAN", "program": "dft", "energy_above_hull_meV_per_atom": 0, "magnetic_order": "none"}, "notes_on_the_results": {"notes": ["The bands are r²SCAN's, corrected by a fit to HSE06's own levels at 39 k-points. Near the edges the fit misses a point that is left out of it by about 4 meV, on average.", "The bands have a gap of 6.76 eV, against a gap of 5.24 eV in r²SCAN with spin–orbit coupling.", "Within 0.3 eV of their top, the valence bands have maxima at Γ (one valley), at the zone-boundary point k = (0, 0.5, 0.5) (one valley, 0.19 eV lower) and at the zone-boundary point k = (0, 0, 0.5) (one valley, 0.25 eV lower). Here k is in the reciprocal axes of the conventional cell. Valleys with a barrier of under 15 meV between them count as one.", "The highest power factor is sought among the dopings of 10¹⁷ to 10²¹ per cm³ that give the coefficient the carriers' own sign, and leave the Fermi level within 0.5 eV of the gap. At 600 and 900 K it is still rising at one of those limits."]}, "run_times": {"this_property": ["r²SCAN+SOC single point with band energies, 4 runs (18 atoms, 48 k-points): from 8 s (bands at 11 k-points) to 75 s (bands at 63 k-points) on 16 vCPUs, summing to 2.0 min.", "Gaussian-process model of a hybrid's correction to the bands, 3 runs: 1 to 2 s each on 4 vCPUs (AMD EPYC), summing to 4 s.", "HSE06+SOC single point with band energies, 2 runs (18 atoms, 20 k-points, light settings): 82 s (bands at 12 k-points) and 1.8 min (bands at 18 k-points) on 16 vCPUs (Intel Xeon).", "BoltzTraP2, band interpolation and Boltzmann transport (18 atoms, 18 bands, 118 irreducible k-points): 6 s on 4 vCPUs (AMD EPYC).", "BoltzTraP2, band interpolation and search for valleys (18 atoms, 18 bands, 118 irreducible k-points): 3 s on 4 vCPUs (AMD EPYC).", "Together these used 83 vCPU-minutes."]}}